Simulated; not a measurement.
{"fragment": "Ti(CH3CH(CH3)O)(NH)", "formula": "TiC3H8NO", "face": "TiN(100)", "about": "Part of a network of reactions for the thermal atomic layer deposition of TiN on itself. The slab was cut from the crystal at rev-vdW-DF2's lattice (a = 4.230 Å), and is 6.4 Å thick, with its lowest 50% of atoms held and N and Ti outermost. In rev-vdW-DF2 it had the lowest surface energy of 6 endings with the film's own formula, of 6 low-index faces that aren't polar, each in its smallest cell. In rev-vdW-DF2's tests of this slab with Cl, CO and an adatom, a finer k-mesh than the energies' moved an energy of adsorption by up to 0.03 eV (1.4%), a wider cell (where the site was the same) by 0.010 eV (0.5%), and more held layers by 0.12 eV (6.2%), where the percentages are of those energies' mean size. Its low work function can bring the program's warning of density in the vacuum, but 7.5 Å more vacuum moved the energies of NH₃, NH₂ and Br by under 0.001 eV (0.1% of their binding). Vibrations are taken on a rigid slab, so by the reduced mass the stretch of a bond to one of its N, other than H's, can be a quarter or more too low.", "method": "Plane-wave PAW DFT. rev-vdW-DF2 made the structures and vibrations, from starts that learned potentials proposed, and r²SCAN+rVV10, optB88-vdW and RPBE are single points on those structures. optB88-vdW is close kin to rev-vdW-DF2, so their agreement shows little, and RPBE has no dispersion, so it binds large fragments too weakly. A star marks what is adsorbed. Each fragment is alone in its cell on a clean face, where a film that grows is crowded and rough. Energies are electronic, with no zero-point energy unless they say so. The slab is Ti48N48, with its lowest 48 atoms held, in a cell of 1.07 nm² by 25 Å, with a dipole correction. Its k-mesh is 2×2 shifted for structures and 3×3 for energies, which are extrapolated from a Gaussian smearing of 0.2 eV. Each energy had a search for lower electronic states. rev-vdW-DF2's also tested for a magnet, and the other methods have spin only where it found one. Free molecules and solids were relaxed in rev-vdW-DF2 too, in cells and meshes of their own, and each method has one cutoff for them and the slab. Atoms count as bonded within 1.22 times the sum of their covalent radii plus 0.1 Å, and hollows of different stacking aren't told apart. Wavenumbers are with the slab held still, so by the reduced mass the stretch of a bond to one of its atoms is too low, by up to about half where that atom is much the lighter.", "search": "The learned potential PET-MAD relaxed 112 starts, which were made by docking it at random sites. It then tried 96 changes to the lowest. Another learned potential relaxed 144 more starts. DFT relaxed 5 of the proposed structures.", "known_errors": ["Against 9 binding energies of H, O and small molecules on Ru, Rh and Ir, derived from measurements, the mean absolute error was 0.33 eV (29% of the mean size) in rev-vdW-DF2, 0.49 (43%) in r²SCAN+rVV10, 0.33 (29%) in optB88-vdW and 0.29 (25%) in RPBE. In rev-vdW-DF2, all of them were too strong. RPBE's error is mostly that of NH₃ and two alkanes, which it binds too weakly or not at all. In rev-vdW-DF2, 7 differences between them of over 0.2 eV (0.61 on average) were 25% off, and 100% had the right sign. So rev-vdW-DF2 missed our pass mark (0.2 eV and 25%, with differences under 50% off and 85% right in sign). Trends between faces are barely tested. No measured case had a halogen, a precursor or a large ligand, or was on Mo or a compound.", "In all 26 whole reactions that were checked against tabulated enthalpies (of metal halides, carbonyls and RuO₄), all four methods put the way from the gaseous precursor to the film too far uphill, by a mean 1.6 to 1.9 eV a molecule (47% to 57% of the mean size). Their spread doesn't show this error, and how it's shared among the steps is unknown.", "A random 75 early fragments were searched again, about three times as hard and from another seed. In rev-vdW-DF2 that found a state over 0.1 eV lower (3% of a mean formation energy) in 6 of them, by at most 0.8 eV. The larger ones among them had had about 50 to 65 starts on PET-MAD, where later ones have 112."], "formation_energy_eV": {"reaction": "Ti(solid) + 3 CH4(g) + H2O(g) + NH3(g) → Ti(CH3CH(CH3)O)(NH)* + 4.5 H2(g)", "rev-vdW-DF2": -0.08, "r²SCAN+rVV10": -0.09, "optB88-vdW": -0.43, "RPBE": 1.73, "range": "2.16 eV, 371% of their mean size (0.35 eV without RPBE)", "signs": "differ, but only by RPBE's"}, "in_rev-vdW-DF2": {"bonded": "Ti to 1 N and 4 Ti; O to 1 Ti; N to 1 Ti", "bonds_to_the_slab_Å": {"Ti1–N(s)": [1.89], "Ti1–Ti(s)": [2.83, 2.9, 2.93, 3.0], "O12–Ti(s)": [2.2], "N13–Ti(s)": [2.06]}, "own_bonds_Å": {"C2–C6": 1.52, "C6–C8": 1.52, "Ti1–O12": 1.95, "C6–O12": 1.42, "Ti1–N13": 1.85}, "bader_charge_e": -0.34, "bader_charges_e": {"Ti1": 1.39, "C2": 0.01, "C6": 0.54, "C8": 0.03, "O12": -1.21, "N13": -1.37}, "work_function_eV": {"clean": 3.17, "with_it": 3.14}, "d_band_centre_of_the_bonded_atoms_when_clean_eV": 0.79, "largest_move_of_a_slab_atom_Å": 0.26, "wavenumbers_cm-1": "39 53 80 97 143 149 153 185 228 270 312 330 380 422 432 480 525 581 705 828 890 911 962 1109 1116 1146 1292 1302 1336 1355 1422 1428 1439 1450 2810 2926 2932 2994 2995 3006 3011 3434", "structure_Å": "Ti1 0.00 0.00 1.87; C2 -0.70 -2.44 4.28; H3 -0.95 -3.25 4.98; H4 -1.64 -1.95 3.97; H5 -0.08 -1.70 4.81; C6 0.05 -2.97 3.06; H7 -0.60 -3.71 2.55; C8 1.36 -3.65 3.44; H9 1.18 -4.49 4.13; H10 2.03 -2.93 3.92; H11 1.85 -4.05 2.54; O12 0.29 -1.91 2.15; N13 -0.43 1.79 2.13; H14 -0.72 2.54 2.75; Ti(s) 2.13 0.45 -0.10; Ti(s) -2.22 -0.42 -0.10; Ti(s) 0.40 -2.16 -0.04; Ti(s) -0.48 2.16 0.10; N(s) -0.04 0.01 -0.02"}, "run_times": ["a search for a fragment's poses with the learned potential PET-MAD (110 atoms): 885 s on 16 vCPUs (Intel Xeon).", "relaxations with a learned potential, and not DFT (110 atoms): 37 s on one shared H100.", "rev-vdW-DF2 relaxation of a slab, 6 runs (96 to 110 atoms): 72 to 1,372 s each on 16 vCPUs (AMD EPYC, Intel Xeon).", "rev-vdW-DF2 single point on a slab, with a search for lower electronic states, 3 runs (96 to 110 atoms): 53 to 339 s each on 16 vCPUs (AMD EPYC, Intel Xeon).", "r²SCAN+rVV10 single point on a slab, with a search for lower electronic states, 2 runs (96 to 110 atoms): 141 to 392 s each on 16 vCPUs (AMD EPYC, Intel Xeon).", "optB88-vdW single point on a slab, with a search for lower electronic states, 2 runs (96 to 110 atoms): 53 to 174 s each on 16 vCPUs (AMD EPYC, Intel Xeon).", "RPBE single point on a slab, with a search for lower electronic states, 2 runs (96 to 110 atoms): 110 to 125 s each on 16 vCPUs (Intel Xeon).", "rev-vdW-DF2 force constants of an adsorbate by finite differences in the DFT code, 3 runs (110 atoms): 608 to 1,181 s each on 16 vCPUs (Intel Xeon)."]}